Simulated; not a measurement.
{"formula": "NiAl3", "space_group": "Pnma", "property": "Seebeck coefficient against doping and temperature", "of": {"carriers": "electrons"}, "method": {"name": "Boltzmann equation at a constant relaxation time, on HSE06's bands with spin–orbit coupling, as our own script fitted them to its levels and r²SCAN's", "program": "The DFT code and BoltzTraP2 26.3.1", "known_error": "In our tests on five undoped semimetals at 300 K, it had the wrong sign in two, and missed the measured coefficients by 8 to 79 μV/K, while it gave another, Fe₂VAl, a false gap of about 1 eV. In later tests with the DFT code on ScAs and WSi₂, whose bands overlap by over 1 eV, it had the right signs, and missed their small coefficients by up to 7 μV/K. Our only test on a doped crystal whose bands overlap by over 0.1 eV in r²SCAN was Cu₃SbSe₄, which is really a semiconductor, and there it missed measured coefficients by up to 370 μV/K."}, "notes": ["Each mass is that of one parabolic band with as many electrons and the same conductivity or Seebeck coefficient. Those are of the electrons alone, and count the undoped crystal's own among them.", "The values without an axis are for grains of all orientations side by side.", "While one sign of carrier conducts, the coefficient depends on how the relaxation time changes with energy, and not on its length. The second set of values has scattering in proportion to the density of states, which in doped crystals missed measurements by more, nearly always falling short, and sometimes had the wrong sign. Among undoped semimetals it had the measured sign in CoSi, NbP, NbAs, TaAs and ScAs, but on r²SCAN's bands not in Fe₂VAl.", "Doping only moves the Fermi level in the static crystal's bands, which is crude at 10²¹ per cm³. Phonon drag and polarons are left out, and whether the crystal can be so doped or so heated isn't calculated."], "caution": "Some of these results are doubtful; see the notes after them.", "structure": {"cell": {"a": 6.587, "b": 7.305, "c": 4.761}, "sites": [["Ni", "4c", 0.1296, 0.25, 0.0558], ["Al", "4c", 0.4902, 0.25, 0.916], ["Al", "8d", 0.1707, 0.5568, 0.8657]], "relaxed_in": "r²SCAN", "starting_structure": "a calculated one from the Materials Project"}, "values": {"seebeck_coefficient_microvolt_per_K": null}, "ground_state": {"method": "r²SCAN", "program": "dft", "energy_above_hull_meV_per_atom": 0, "magnetic_order": "none"}, "notes_on_the_results": {"notes": ["The interpolation misses further points by about 28 meV, which is more than our check allows. So the figures are only a guide, and aren't counted as this crystal's values.", "The bands are r²SCAN's, corrected by a fit to HSE06's own levels at 58 k-points. Near the edges the fit misses a point that is left out of it by about 7 meV, on average.", "The bands have an overlap of 2.35 eV, against an overlap of 1.95 eV in r²SCAN with spin–orbit coupling. A narrow gap or an overlap can change much with the method, and these results with it. HSE06 was made self-consistent on a thin k-mesh, which can widen a narrow gap by about 0.05 eV.", "Within 0.3 eV of their bottom, the conduction bands have minima at the zone-boundary point k = (0.5, 0.5, 0) (one valley, shared by 2 bands). Here k is in the reciprocal axes of the conventional cell. Valleys with a barrier of under 15 meV between them count as one.", "BoltzTraP2 interpolated the bands from 767 k-points that symmetry leaves distinct, and misses further points in and around the overlap by about 28 meV.", "If the real crystal has a gap, even HSE06 may leave it too narrow or closed, since the structure was relaxed without one, which can move the bonds that set it.", "The undoped crystal's own electrons and holes change the coefficient by 10 μV/K or more up to 10²¹ per cm³ at 300 K, up to 10²¹ at 600 K and up to 10²¹ at 900 K, and the second set's often at heavier doping and lower temperature too. Those values, of which some even have their sign reversed, hang on the overlap, and on giving electrons and holes the same relaxation time.", "The undoped values hang on the overlap, and the coefficient above all on the assumption that electrons and holes have the same relaxation time. At 300, 600 and 900 K the two sets disagree even in its sign, so the bands alone don't settle it.", "No doping that was calculated gives the coefficient the carriers' own sign, so they have no power factor."]}, "run_times": {"this_property": ["r²SCAN+SOC single point with band energies, 12 runs (16 atoms, 240 k-points): from 17 s (bands at 9 k-points) to 45 s (bands at 118 k-points) on 16 vCPUs (AMD EPYC), summing to 6.8 min.", "Gaussian-process model of a hybrid's correction to the bands, 4 runs: 1 to 2 s each on 4 vCPUs (Intel Xeon), summing to 5 s.", "HSE06+SOC single point with band energies, 3 runs (16 atoms, 16 k-points, light settings): from 8.4 min (bands at 15 k-points) to 10 min (bands at 19 k-points) on 16 vCPUs (AMD EPYC), summing to 28 min.", "BoltzTraP2, band interpolation and Boltzmann transport (16 atoms, 20 bands, 767 irreducible k-points): 24 s on 4 vCPUs (Intel Xeon).", "BoltzTraP2, band interpolation and search for valleys (16 atoms, 20 bands, 767 irreducible k-points): 16 s on 4 vCPUs (Intel Xeon).", "Together these used 9.4 vCPU-hours."]}}